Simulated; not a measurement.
{"formula": "Nb5Ir4Pt", "space_group": "P4/mmm", "property": "optical response and colour of a metal", "method": {"name": "r²SCAN", "program": "dft", "known_error": "In our tests on 21 metals, its reflectance near 633 nm missed the measured one by 4 percentage points in the median, but by 19 to 28 in copper, TiN and AuAl₂, and in an earlier test by 38 in VN."}, "notes": ["The spectrum is that of independent particles, without local fields or spin–orbit coupling. The free electrons' damping isn't calculated, but taken as 0.1 eV. The transitions between bands are smeared by 0.1 eV, and their lifetimes, which would smooth peaks and dips, are left out.", "A reflectance is a flat surface's at normal incidence, and the colour is that of its mirror reflection in daylight. They and ε are means over polarisations. The film is free-standing and has that mean ε, and the sunlight is AM1.5G. The sphere is far smaller than the wavelength, and a value for a range is a mean over photon energy.", "The lowest plasmon is taken as the first energy at which ε₁ rises through zero with an ε₂ under 2, or under 5 if that zero is sharp. The strongest peak of energy loss can lie far higher. Over 8 eV ε₁ often grazes zero, so the plasmon can be many eV wide, and another zero could have counted. Its energy hasn't been tested against measurement."], "values": {"unscreened_plasma_energy_of_free_electrons_eV": 6.81, "least_unscreened_plasma_energy_over_polarisations_eV": 5.71, "polarisation_of_plasmon_and_onset": "across c", "lowest_plasmon_eV": 13.42, "interband_onset_eV": null, "reflectance_percent": {"450 nm": 59, "550 nm": 58, "633 nm": 54, "650 nm": 54}, "permittivity_at_633_nm": {"ε1": 8.7, "ε2": 27}, "interband_ε2": {"0.5 eV": 62, "0.75 eV": 31, "1 eV": 21, "1.25 eV": 16, "1.5 eV": 17, "2 eV": 27, "3 eV": 24, "5 eV": 14}, "colour_CIELAB": {"L*": 80, "a*": -2, "b*": -2, "C*": 3}, "sunlight_absorbed_by_an_opaque_piece_percent": 36, "daylight_through_a_10_nm_film_percent": 14, "width_of_hyperbolic_range_eV": 0.0, "absorption_of_a_small_sphere_in_water_um2_per_um3": {"400 to 700 nm": 9.1, "700 to 1350 nm": 5.7}, "mean_interband_ε2_from_800_to_2500_nm": 26}, "structure": {"cell": {"a": 2.85, "c": 19.598}, "sites": [["Nb", "1a", 0, 0, 0], ["Nb", "2g", 0, 0, 0.1982], ["Nb", "2g", 0, 0, 0.3954], ["Ir", "2h", 0.5, 0.5, 0.0986], ["Ir", "2h", 0.5, 0.5, 0.2978], ["Pt", "1d", 0.5, 0.5, 0.5]], "relaxed_in": "r²SCAN", "starting_structure": "a calculated one from the Alexandria database"}, "ground_state": {"method": "r²SCAN", "program": "dft", "energy_above_hull_meV_per_atom": 0, "magnetic_order": "none"}, "notes_on_the_results": {"notes": ["The free electrons' plasma energy is 6.81 eV (7.3 across c and 5.7 along c). The plasmon is given for light polarised across c, where the crystal conducts best. That polarisation's ε₁ first rises through zero at 1.50 eV, but with an ε₂ of 20 that is too damped to count as a plasmon. The lowest zero that is sharp, or has little loss, is the plasmon at 13.42 eV.", "Up to 8 eV, the mean ε₂ of the transitions between bands has a local peak of 32 at 2.3 eV. For light polarised across c, the ε₂ of the transitions between bands is already over 1 at 0.3 eV, the lowest energy that is looked at, so no onset is given. A clear window, in which it stays under 1 just above the plasmon, is looked for only where the plasmon lies under 5 eV.", "At 633 nm, depending on the polarisation, it reflects 57% across c and 49% along c, a contrast of 8 points.", "Between 0.5 and 5 eV, a small sphere of it in water absorbs with its most prominent peak at 1.44 eV, where its cross-section for each volume is 9.3 μm² per μm³ and ε is −3.1 + 12i. By 5 eV that cross-section has risen further, to 39. The sphere's plasmon needs ε₁ near −3.5 and a small ε₂.", "From 2.39 eV to 4.76 eV, ε₁ is negative for one polarisation and positive for another. But to count as hyperbolic it has to be larger in size than ε₂ in both, and no such range is 0.05 eV wide. Within that stretch it comes nearest at 2.68 eV, where ε is −4.6 + 29i across c and 4.0 + 22i along c."]}, "run_times": {"this_property": ["r²SCAN single point with independent-particle optics (10 atoms, 484 k-points, 242-point k-mesh for the optics, 179 bands, k·p interpolation between the k-points): 2.7 min on 4 vCPUs (AMD EPYC)."]}}